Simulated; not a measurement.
{"formula": "Fe2ScF9", "space_group": "P-3m1", "property": "orbital make-up of the electronic states", "method": {"name": "r²SCAN+U (U = 2.5 eV on Fe), with Löwdin's projections of the states", "program": "our DFT code", "known_error": "In our tests on eleven compounds of Cr to Ni, VASP's U, which acts on other orbitals than our DFT code's, gave the d states 1 to 9 points more of the valence edge, in one made the lowest empty state another band's, and moved the d states' centre up by up to 0.4 eV and the anion's p down by up to 0.6 in the five where those were compared, while another choice of orbitals often changes a share by 10 to 60% of itself."}, "notes": ["Our DFT code projects the states on free atoms' orbitals, made orthogonal by Löwdin's method, and our own script averages over energy, so counts and shares are approximate.", "A shell's centre is the mean energy of the middle 80% of its filled states, over all its element's atoms, and its marks are the means around their 10% and 90% points. Its count includes its share of the bonds, so a formally empty shell has one too.", "What a shell has below the lowest energy that is counted, as in the 2s bands of N, O and F, is left out, so its count can be short.", "Energies are from the valence-band top, and states are counted down to −12 eV. A shell may have gaps between its marks, so its centre is a mean and needn't be a level. Weight in a distant band can pull a mark far out, and the centre too.", "The U lowers the filled states of the shell that it acts on and raises the empty ones, so these figures depend on its size.", "The shares of the highest filled and the lowest empty state are means over any states that are degenerate with them. Those within 0.3 eV can differ, since a flatter band nearby can outweigh that state.", "The rest of the states lies in shells that aren't named, such as most elements' outer s, or in no orbital, as between the atoms. Most metals' empty p shells aren't projected on, so their neighbours' counts and shares take in part of that weight.", "The d shell of Sc is wide enough to take in part of the neighbours' states, so its weight in the filled states can be too high.", "The remaining notes are on the crystal's structure and ground state.", "In our tests on five chlorides and bromides, the gap in r²SCAN with a U was up to 1.5 eV too narrow. We have tested no fluoride, whose gap may be several eV too narrow.", "r²SCAN+U can choose the wrong magnetic order, or give one to a crystal that really has none."], "values": {"filled_shells": {"Fe 3d": {"electrons_per_atom": 5.5, "centre_eV": -4.53, "lower_mark_eV": -6.0, "upper_mark_eV": -0.6}, "Sc 3d": {"electrons_per_atom": 1.0, "centre_eV": -2.24, "lower_mark_eV": -3.9, "upper_mark_eV": -0.8}, "F 2p": {"electrons_per_atom": 5.7, "centre_eV": -1.58, "lower_mark_eV": -3.8, "upper_mark_eV": -0.4}}, "shares_within_0.3_eV_of_the_valence_band_top_percent": {"F 2p": 77, "Fe 3d": 20, "Sc 3d": 1, "the rest": 2}, "shares_within_0.3_eV_of_the_conduction_band_bottom_percent": {"Fe 3d": 92, "F 2p": 7, "Sc 3d": 1}, "shares_of_the_highest_filled_state_percent": {"F 2p": 74, "Fe 3d": 23, "Sc 3d": 1, "the rest": 2}, "shares_of_the_lowest_empty_state_percent": {"Fe 3d": 92, "F 2p": 6, "Sc 3d": 1, "the rest": 1}}, "structure": {"cell": {"a": 5.535, "c": 6.786}, "sites": [["Fe", "2d", "1/3", "2/3", 0.3394], ["Sc", "1a", 0, 0, 0], ["F", "3f", 0.5, 0, 0.5], ["F", "6i", 0.1702, 0.8298, 0.1729]], "relaxed_in": "r²SCAN+U (U = 2.5 eV on Fe)", "starting_structure": "a calculated one, made by putting other elements into a structure from the Materials Project or the Crystallography Open Database and relaxing it with the learned potential PET-OMat"}, "ground_state": {"method": "r²SCAN+U", "program": "our DFT code", "energy_above_hull_meV_per_atom": 12, "magnetic_order": "antiferromagnetic"}, "run_times": {"this_property": ["Our DFT code, r²SCAN+U single point with density of states (12 atoms, 144 k-points, 1,152-point k-mesh for the density of states, spin-polarised): 42 s on 16 vCPUs (AMD EPYC)."]}}